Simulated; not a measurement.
{"formula": "Ca4(CN2)N2", "space_group": "Pnma", "property": "band gap", "method": {"name": "HSE06, without phonons or spin–orbit coupling, but for the values that name the coupling", "program": "dft", "known_error": "In our tests on 150 semiconductors to which it gave 1 to 4 eV, HSE06 missed the measured gap by 0.3 eV on average, and was up to about 1 eV too narrow in ionic ones."}, "notes": ["Coordinates of k are in the reciprocal axes of the conventional cell."], "values": {"band_gap_eV": 2.79, "gap_type": "direct", "valence_top_at": "Γ", "conduction_bottom_at": "Γ", "least_direct_gap_eV": 2.79, "band_gap_with_spin_orbit_eV": 2.79}, "structure": {"cell": {"a": 11.414, "b": 3.555, "c": 13.841}, "sites": [["Ca", "4c", 0.1133, 0.25, 0.1718], ["Ca", "4c", 0.1403, 0.25, 0.7605], ["Ca", "4c", 0.3764, 0.25, 0.8845], ["Ca", "4c", 0.3797, 0.25, 0.46], ["C", "4c", 0.3603, 0.25, 0.0873], ["N", "4c", 0.2332, 0.25, 0.3154], ["N", "4c", 0.2672, 0.25, 0.0423], ["N", "4c", 0.4543, 0.25, 0.1318], ["N", "4c", 0.5003, 0.25, 0.6167]], "relaxed_in": "r²SCAN", "starting_structure": "a calculated one from the Materials Project"}, "ground_state": {"method": "r²SCAN", "program": "dft", "energy_above_hull_meV_per_atom": 0, "band_gap_eV": 2.14, "magnetic_order": "none"}, "notes_on_the_results": {"notes": ["The valence bands are as high at the zone-boundary point k = (0.5, 0, 0), to within 0.01 eV.", "Spin–orbit coupling doesn't change the gap in r²SCAN on this structure, and so is taken not to change HSE06's."]}, "run_times": {"this_property": ["HSE06 single point with band energies (36 atoms, 24 k-points, bands at 1 k-point): 42 s on 32 vCPUs (AMD EPYC).", "r²SCAN+SOC single point with band energies (36 atoms, 20 k-points, with a search for the band edges over many further k-points): 38 s on 16 vCPUs (AMD EPYC).", "Together these used 33 vCPU-minutes.", "Of these, the runs added for a study of the band edges with spin–orbit coupling (methods run: r²SCAN+SOC) used 10 vCPU-minutes.", "A calculation may also rest on runs that weren't added for it."]}}